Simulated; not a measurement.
{"formula": "CaAg2Ga4", "space_group": "C2/m", "property": "optical response and colour of a metal", "method": {"name": "r²SCAN", "program": "dft", "known_error": "In our tests on 21 metals, its reflectance near 633 nm missed the measured one by 4 percentage points in the median, but by 19 to 28 in copper, TiN and AuAl₂, and in an earlier test by 38 in VN."}, "notes": ["The spectrum is that of independent particles, without local fields or spin–orbit coupling. The free electrons' damping isn't calculated, but taken as 0.1 eV. The transitions between bands are smeared by 0.1 eV, and their lifetimes, which would smooth peaks and dips, are left out.", "A reflectance is a flat surface's at normal incidence, and the colour is that of its mirror reflection in daylight. They and ε are means over polarisations. The film is free-standing and has that mean ε, and the sunlight is AM1.5G. The sphere is far smaller than the wavelength, and a value for a range is a mean over photon energy. The dip is the lowest clear local minimum from 390 to 750 nm, and its place is only rough.", "r²SCAN puts the filled d bands of Ag too high, so any transitions from them begin too low, in a true metal by some tenths of an eV.", "The lowest plasmon is taken as the first energy at which ε₁ rises through zero with an ε₂ under 2, or under 5 if that zero is sharp. The strongest peak of energy loss can lie far higher. Over 8 eV ε₁ often grazes zero, so the plasmon can be many eV wide, and another zero could have counted. Its energy hasn't been tested against measurement."], "values": {"unscreened_plasma_energy_of_free_electrons_eV": 5.42, "least_unscreened_plasma_energy_over_polarisations_eV": 4.72, "polarisation_of_plasmon_and_onset": "in the direction in which the crystal conducts best", "lowest_plasmon_eV": 12.39, "interband_onset_eV": null, "reflectance_percent": {"450 nm": 66, "550 nm": 67, "633 nm": 66, "650 nm": 67}, "permittivity_at_633_nm": {"ε1": -10, "ε2": 25}, "dip_in_reflectance": {"wavelength_nm": 510, "reflectance_percent": 65}, "interband_ε2": {"0.5 eV": 71, "0.75 eV": 50, "1 eV": 44, "1.25 eV": 41, "1.5 eV": 36, "2 eV": 25, "3 eV": 14, "5 eV": 4.1}, "plasmonic_quality_−ε1/ε2_at_633_nm": 0.41, "colour_CIELAB": {"L*": 85, "a*": 1, "b*": 0, "C*": 1}, "sunlight_absorbed_by_an_opaque_piece_percent": 30, "daylight_through_a_10_nm_film_percent": 18, "width_of_hyperbolic_range_eV": 0.0, "absorption_of_a_small_sphere_in_water_um2_per_um3": {"400 to 700 nm": 12, "700 to 1350 nm": 3.5}, "mean_interband_ε2_from_800_to_2500_nm": 46}, "structure": {"cell": {"a": 9.244, "b": 6.702, "c": 5.174, "beta": 123.25}, "sites": [["Ca", "2a", 0, 0, 0], ["Ag", "4i", 0.4308, 0, 0.1809], ["Ga", "8j", 0.1846, 0.194, 0.6544]], "relaxed_in": "r²SCAN", "starting_structure": "a calculated one from the Alexandria database"}, "ground_state": {"method": "r²SCAN", "program": "dft", "energy_above_hull_meV_per_atom": 112, "magnetic_order": "none"}, "notes_on_the_results": {"notes": ["The free electrons' plasma energy is 5.42 eV (6.3 at 20° from a, 5.1 at 13° from c and 4.7 along b). The plasmon is given for light polarised in the direction in which the crystal conducts best. With the transitions between bands, the lowest plasmon lies at 12.39 eV, where that polarisation's ε₁ rises through zero and ε₂, with the free electrons' part, is 0.64.", "For light polarised in the direction in which the crystal conducts best, the ε₂ of the transitions between bands is already over 1 at 0.3 eV, the lowest energy that is looked at, so no onset is given. A clear window, in which it stays under 1 just above the plasmon, is looked for only where the plasmon lies under 5 eV.", "At 633 nm, by axis, ε is −17 + 20i nearly perpendicular to the bc plane, −11 + 32i along b and −3.0 + 23i at 10° from c. Depending on the polarisation, the reflectance runs from 59 to 73%, a contrast of 14 points.", "The absorption of a small sphere of it in water has no strong, clear peak between 0.5 and 5 eV, but rises to 129 μm² per μm³ by 5 eV. The sphere's plasmon needs ε₁ near −3.5 and a small ε₂.", "From 0.91 eV to 1.43 eV, ε₁ is negative for one polarisation and positive for another. But to count as hyperbolic it has to be larger in size than ε₂ in both, and no such range is 0.05 eV wide. Within that stretch it comes nearest at 1.28 eV, where ε is −34 + 45i nearly perpendicular to the bc plane and 6.4 + 46i along b."]}, "run_times": {"this_property": ["r²SCAN single point with independent-particle optics (7 atoms, 500 k-points, 250-point k-mesh for the optics, 96 bands, k·p interpolation between the k-points): 78 s on 4 vCPUs (AMD EPYC)."]}}